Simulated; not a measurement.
{"formula": "La2Pd6Ge3", "space_group": "P-62m", "property": "plasma frequency and Fermi velocity", "method": {"name": "r²SCAN", "program": "The DFT code and BoltzTraP2 26.3.1", "known_error": "In our tests on 28 metals, its plasma frequencies missed the measured ones by 13% in the median and were mostly too high, most of all in the magnets Fe and FeSn, at 1.7 and 2.6 times the measured."}, "notes": ["BoltzTraP2 interpolated the bands from 220 irreducible k-points. The sums over the Fermi surface are at 300 K, without spin–orbit coupling. The plasma frequency is Drude's, unscreened. All electrons are taken to have one mean free path λ, which isn't calculated. Correlations that make electrons heavier are left out."], "structure": {"cell": {"a": 7.452, "c": 4.436}, "sites": [["La", "2c", "1/3", "2/3", 0], ["Pd", "3f", 0.2099, 0, 0], ["Pd", "3g", 0.6994, 0, 0.5], ["Ge", "3g", 0.3645, 0, 0.5]], "relaxed_in": "r²SCAN", "starting_structure": "a calculated one from the Alexandria database"}, "values": {"plasma_frequency_eV": 3.19, "rms_fermi_velocity_1e5_m_per_s": 3.38, "resistivity_times_mean_free_path_1e-16_ohm_m2": 20.3, "lowest_plasma_frequency_eV": 3.18, "highest_plasma_frequency_eV": 3.21, "resistivity_times_mean_free_path_along_best_axis_1e-16_ohm_m2": 17.1, "resistivity_times_mean_free_path_along_worst_axis_1e-16_ohm_m2": 22.4}, "ground_state": {"method": "r²SCAN", "program": "dft", "energy_above_hull_meV_per_atom": 46, "magnetic_order": "none"}, "notes_on_the_results": {"notes": ["The plasma frequency is 3.18 eV in the ab plane and 3.21 along c, with a root mean square of 3.19. On their own k-mesh, these sums have 0.66 states per eV and atom at the Fermi level.", "The resistivity times λ is 22.4 × 10⁻¹⁶ Ω m² in the ab plane and 17.1 along c, with a harmonic mean of 20.3."]}, "run_times": {"this_property": ["r²SCAN single point with band energies (11 atoms, 243 k-points, bands at 48 k-points): 39 s on 4 vCPUs (Intel Xeon).", "r²SCAN single point with band energies, 4 runs (11 atoms, 243 k-points): from 16 s (bands at 96 k-points) to 68 s (bands at 320 k-points) on 16 vCPUs, summing to 2.1 min.", "BoltzTraP2, band interpolation and Boltzmann transport, 3 runs (11 atoms, 5 bands): from 3 s (48 irreducible k-points) to 3 s (220 irreducible k-points) on 4 vCPUs (AMD EPYC), summing to 9 s.", "Together these used 37 vCPU-minutes."]}}